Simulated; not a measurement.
{"formula": "InSe", "space_group": "C2/m", "property": "point defect", "of": {"defect": "S on Se's site"}, "method": {"name": "r²SCAN+rVV10 supercell at one k-point, searched from several starting structures in PBEsol, corrected for its size, and set against HSE06's band edges", "program": "VASP 6.6.1, with our DFT code for the band edges and the permittivity, and pydefect 0.10.1 for the correction", "known_error": "This sort of defect wasn't checked systematically, but donors' levels deeper than 0.1 eV were 0.4 eV from measured ones on average, and anion vacancies' 0.6 eV; formation energies were 0.5 eV off for Schottky and Frenkel pairs, nearly all in halides, and a like calculation of neutral oxygen vacancies was 0.8 eV off."}, "notes": ["Charges from +2 to −2 were calculated, in a supercell of 48 atoms whose images lie 11.1 Å apart. There, at one mean-value k-point, away from Γ, VASP relaxed 14 defect structures with PBEsol, and then, with r²SCAN+rVV10, the best at each charge that the defect held. A relaxation stops, often at its first step in the second functional, once it is predicted to gain under 4 meV more in the first or 8 meV in the second, and that gain is counted. One that runs out of steps may have up to 50 meV left. The size correction (after Kumagai and Oba) uses a static permittivity of 11 to 20 by axis.", "An electron that might trap itself beside it wasn't sought. Only the nearest neighbours are listed, so longer bonds may be left out.", "The remaining notes are on the crystal's structure and ground state.", "The gap in r²SCAN+rVV10 is typically 20 to 30% too narrow, by our tests."], "caution": "The crystal's structure or ground state is in some doubt; see the notes after the results.", "values": {"host_band_gap_eV": 1.58, "stable_charges": [0], "transition_levels": [], "formation_energy_with_fermi_level_at_valence_band_top_eV": {"+2": 0.98, "0": 0.09}, "formation_energy_with_fermi_level_in_mid_gap_eV": 0.09, "growth_for_these_energies": {"favours_the_defect": "most", "chemical_potentials_from_elements_at_0_K_eV": {"S": -1.39, "Se": -1.26}, "in_equilibrium_with": ["solid InS from the Materials Project"]}}, "structure": {"cell": {"a": 11.752, "b": 4.106, "c": 4.711, "beta": 110.35}, "sites": [["In", "4i", 0.1131, 0, 0.4644], ["Se", "4i", 0.3424, 0, 0.8506]], "relaxed_in": "r²SCAN+rVV10", "starting_structure": "a calculated one from the Materials Project"}, "ground_state": {"method": "r²SCAN+rVV10", "program": "our DFT code", "energy_above_hull_meV_per_atom": 14, "magnetic_order": "none"}, "notes_on_the_results": {"notes": ["Aligned by the mean electrostatic potential, HSE06's valence-band top lies 0.17 eV below r²SCAN+rVV10's, and its conduction-band bottom 0.15 eV above r²SCAN+rVV10's, whose gap is 1.26 eV with the supercell's settings. Unless it is said below, a deep level stays put while those edges move, so its depth changes by that edge's shift.", "The defect is neutral at every Fermi level, with no level in the gap. No positive state was found to be stable in the gap (though the crossing (+2/0) lies only 0.45 eV inside the valence band).", "At a charge of 0, it has 3 In at 2.58 Å, where Se had 3 In at 2.68 Å.", "The remaining notes are on the crystal's structure and ground state.", "The crystal lies 14 meV per atom above another structure of this formula, one from the Materials Project in space group R3m."]}, "run_times": {"this_property": ["Our DFT code, r²SCAN single point, 2 runs (4 atoms): 6 s (100 k-points) and 10 s (360 k-points) on 4 vCPUs (AMD EPYC).", "Our DFT code, r²SCAN single point with band energies, 5 runs (4 atoms): from 6 s (100 k-points, bands at 11 k-points) to 10 s (100 k-points, bands at 156 k-points) on 4 vCPUs (AMD EPYC), summing to 38 s.", "Our DFT code, HSE06 single point with band energies (4 atoms, 147 k-points, bands at 8 k-points): 80 s on 16 vCPUs (AMD EPYC).", "Our DFT code, r²SCAN DFPT Γ-point phonons, permittivity and Born charges with their ground state (4 atoms, 147 k-points, 784-point k-mesh for the density and further k-points of its own for the field's response): 34 s on 16 vCPUs (AMD EPYC).", "pydefect, finite-size charge corrections, 17 runs: 2 to 3 s each on 4 vCPUs (AMD EPYC), summing to 38 s.", "Its runs, timed or not, include those on the perfect crystal, and any on an element, but not those behind its hull of competing phases."]}}